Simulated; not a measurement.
{"formula": "CaSi2O5", "space_group": "C2/c", "property": "the elastic constants, and the bulk, shear and Young's moduli", "method": {"name": "small strains, starting from the crystal as relaxed in AM05", "program": "VASP 6.6.1", "run_in": "AM05", "as_run": ["VASP strained the relaxed crystal, in AM05."], "by_quantity": ["bulk modulus: AM05, Hill's mean"], "in_general": "The cell is strained slightly along each independent direction, its atoms are relaxed, and the elastic constants are read from the stresses, in the ground state's own method and magnetic order. The moduli are Hill's means for a dense polycrystal at 0 K. They say how a perfect crystal gives at first, and nothing of when it yields or breaks. Our DFT code, VASP or ABINIT gives the forces and stresses, and our own scripts fit the constants to them. Outside our DFT code they also relax the atoms, and they correct VASP's stress for its cutoff."}, "notes": ["VASP strained the relaxed crystal, in AM05."], "caution": "Some of these results are doubtful; see the notes after them.", "structure": {"cell": {"a": 6.382, "b": 8.398, "c": 6.593, "beta": 113.61}, "sites": [["Ca", "4e", 0, 0.3279, 0.25], ["Si", "4a", 0, 0, 0], ["Si", "4e", 0, 0.6854, 0.25], ["O", "4e", 0, 0.0601, 0.25], ["O", "8f", 0.0958, 0.2008, 0.6031], ["O", "8f", 0.1981, 0.4347, 0.9123]], "relaxed_in": "AM05", "starting_structure": "a guess that was made from an entry of the Crystallography Open Database, and that a learned potential may have relaxed"}, "values": {"bulk_modulus_in_GPa": 166, "shear_modulus_in_GPa": 77, "Young's_modulus_in_GPa": 199}, "notes_on_the_results": {"notes": ["Elastic constants in GPa (atoms relaxed under strains of about 1%, x along a and y in the plane of a and b): C₁₁ = 249, C₁₂ = 85.8, C₁₃ = 87.3, C₂₂ = 387, C₂₃ = 111, C₃₃ = 350, C₄₄ = 33.3, C₅₅ = 108, C₆₆ = 92.6, C₁₅ = 49.8, C₂₅ = 10.3, C₃₅ = −7.3, C₄₆ = 27.7.", "A polycrystal, by Hill's mean: bulk modulus 166 GPa, shear modulus 76.7 GPa, Young's modulus 199 GPa, Poisson's ratio 0.30. The crystal is so anisotropic that the mean is only a rough guide, since Reuss's and Voigt's bounds put the shear modulus between 59.8 and 93.6 GPa."]}, "run_times": {"this_calculation": ["The learned potential PET-OMat, finite-difference Hessian to precondition DFT's relaxation, 9 runs (16 atoms): 12 to 18 s each on 4 vCPUs (AMD EPYC), summing to 2.3 min.", "VASP, AM05 relaxation in a fixed cell for the elastic constants, 9 runs (16 atoms, 120 k-points): from 52 s (2 steps) to 3.2 min (4 steps) on 32 vCPUs, summing to 16 min.", "Together these used 8.9 vCPU-hours."]}}